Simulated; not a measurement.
{"formula": "NaBeAsO4", "space_group": "I-4", "property": "elastic stiffness", "method": {"name": "r²SCAN, from the stresses under strains of about 1% with the atoms relaxed, at 0 K", "program": "dft", "known_error": "In our tests of r²SCAN on semiconductors and insulators without moments, the bulk modulus was typically 6% from the measured one (167 crystals), and the shear modulus 4%, mostly too high (57)."}, "notes": ["The constants are the independent ones, in Voigt's notation, with x along a and y in the plane of a and b.", "The first three moduli are a polycrystal's, as Hill's means of Reuss's and Voigt's bounds, and they give the sound speeds and the Debye temperature. The hydrostatic bulk modulus is a single crystal's, in the limit of zero pressure. The minimum conductivity is Cahill's estimate of what vibrations alone would carry in the same solid fully disordered, at high temperature, and isn't the crystal's.", "An elastically stable crystal can still have unstable vibrations.", "The remaining notes are on the crystal's structure and ground state.", "The gap in r²SCAN is typically 20 to 30% too narrow, by our tests."], "structure": {"cell": {"a": 4.886, "c": 7.059}, "sites": [["Na", "2a", 0, 0, 0], ["Be", "2c", 0, 0.5, 0.25], ["As", "2b", 0, 0, 0.5], ["O", "8g", 0.1403, 0.2514, 0.3684]], "relaxed_in": "r²SCAN", "starting_structure": "a calculated one from the Alexandria database"}, "values": {"bulk_modulus_GPa": 65.5, "shear_modulus_GPa": 41.0, "young_modulus_GPa": 102, "poisson_ratio": 0.24, "elastically_stable": true, "elastic_constants_GPa": {"C11": 137, "C12": 32.6, "C13": 44.1, "C33": 84.4, "C44": 44.2, "C66": 44.3, "C16": -5.9}, "density_g_per_cm3": 3.37, "hydrostatic_bulk_modulus_GPa": 64.3, "bulk_modulus_bounds_GPa": [64.3, 66.6], "shear_modulus_bounds_GPa": [39.6, 42.3], "universal_anisotropy_index": 0.38, "bulk_over_shear_modulus": 1.6, "young_moduli_along_x_y_z_GPa": [112, 112, 61.4], "linear_compressibilities_along_x_y_z_per_TPa": [3.88, 3.88, 7.8], "longitudinal_sound_speed_km_per_s": 5.97, "transverse_sound_speed_km_per_s": 3.49, "mean_sound_speed_km_per_s": 3.87, "debye_temperature_K": 503, "minimum_lattice_thermal_conductivity_W_per_m_K": 1.4}, "ground_state": {"method": "r²SCAN", "program": "dft", "energy_above_hull_meV_per_atom": 0, "magnetic_order": "none"}, "run_times": {"this_property": ["r²SCAN relaxation in a fixed cell for the elastic constants, 5 runs (7 atoms, 6×6×6 k-mesh): from 6 s (2 steps) to 36 s (5 steps) on 4 vCPUs, summing to 2.2 min."]}}